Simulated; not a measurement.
{"material": "Fd-3m ZrW₂(111) on I4/mcm CoSn₂(110)", "family": "joints between two conductors", "design": {"substrate": "CoSn2", "film": "ZrW2", "fit": 1}, "method": "One abrupt interface between two stoichiometric slabs in vacuum, at 0 K, with the film strained to the substrate. Each crystal was relaxed beforehand in r²SCAN+rVV10 in VASP. The learned potential PET-MAD ranked its faces and endings, and with D3 chose the arrangement, and but for a ferromagnet set the film's thinning and inner displacements and each slab's far face, which DFT holds as they are. r²SCAN+rVV10 in our DFT code (PAW, 480 eV, dipole correction) relaxed up to 6 Å on each side of the interface, and the same atoms of each slab alone, for up to three pairs of endings. The values are those of the pair with the highest work of separation less what its two cuts cost in the potential.", "check_against_measurements": {"summary": "The works were compared with published values for 30 pairs. The 6 pairs of solid elements, whose values rest on estimated surface energies, were 0.27 J/m² off (root mean square), but the 24 of a metal on a carbide, nitride or boride, mostly measured as liquid drops and then raised by 28% (the median by which the solid metals' calculated surface energies exceed their liquids' measured surface tensions), were 1.3 J/m² too high on average, and their differences hardly beat predicting none (1.15 against 1.26 J/m²). The work functions of 41 faces, nearly all of elements, were 0.31 eV off, and 0.11 eV too low on average. Works between other compounds, and the distance, are unchecked. About a fifth of the library was added after this comparison: most of its magnets, ordered alloys and semimetals, every crystal of over 24 atoms, and those with Pr, Nd or a noble gas.", "properties": {"work of separation": {"bar": "missed, with an error in a change of 1.18 J/m², against a bar of 0.45 and 1.44 for predicting no change", "least_change_taken_as_resolved": "1.45 J/m²"}, "contact potential": {"bar": "missed, with an error in a change of 0.41 eV, against a bar of 0.30 and 0.82 for predicting no change", "least_change_taken_as_resolved": "0.45 eV"}}}, "known_limit": "Where a line on other endings gives only their values, their warnings weren't printed. Such an ending may have a field, charge in its bands, next to no gap or rearranged atoms, as about half of those in a test of junctions did.", "warnings": ["Nothing tests whether the two crystals would react, or whether this interface could be grown. Other faces, endings or oxygen contents can give very different values."], "substrate": {"formula": "CoSn2", "space_group": "I4/mcm", "lattice_lengths_A": [6.29, 6.29, 5.416], "face": "(110)", "cells_in_the_ending": 1, "outer_planes_before_relaxing": "Sn, Co₂ at 0.7 Å, Sn at 1.5 Å, Sn₂ at 3.0 Å", "bare_work_function_eV": 4.51}, "film": {"formula": "ZrW2", "space_group": "Fd-3m", "lattice_lengths_A": [7.607, 7.607, 7.607], "face": "(111)", "cells_in_the_ending": 1, "outer_planes_before_relaxing": "W₃, Zr at 1.6 Å, W at 2.2 Å, Zr at 2.7 Å", "bare_work_function_eV": 5.21}, "fit": "1 cell of ZrW₂(111) on 1 of CoSn₂(110), with [1-10] along [1-1-1], in 24.1 Å² and 36 atoms; the film is strained by +0.7% and −4.5% in the plane and +1.4% along its normal", "values": {"work_of_separation_J_per_m2": 4.44, "shortest_distance_across_A": 2.49, "contact_potential_eV": 0.7}, "standard_errors": {}, "definitions": {"work_of_separation_J_per_m2": "The energy to part the interface into two relaxed slabs, with the film still strained.", "shortest_distance_across_A": "The shortest distance between an atom of the substrate and one of the film.", "contact_potential_eV": "The film's work function less the substrate's, on the bare faces that join."}, "search": ["the learned potential PET-MAD, with D3's dispersion, relaxed 96 placings of 9 pairs of endings, and has a work of separation of 4.34 J/m² for this one", "CoSn₂ ends, before relaxing and in one cell of its face, in Sn, Co₂ at 0.7 Å, Sn at 1.5 Å, Sn₂ at 3.0 Å", "ZrW₂ ends, before relaxing and in one cell of its face, in W₃, Zr at 1.6 Å, W at 2.2 Å, Zr at 2.7 Å"], "other_endings": ["in the same DFT with ZrW₂ ending in Zr, W at 0.5 Å, Zr at 1.1 Å, W₃ at 2.7 Å, which ranks 0.70 J/m² behind: contact potential −0.85 eV and work of separation 3.75 J/m²", "in the same DFT with CoSn₂ ending in Sn, Sn at 1.5 Å, Co₂ at 2.2 Å, Sn at 3.0 Å and ZrW₂ ending in Zr, W₃ at 1.6 Å, which ranks 0.88 J/m² behind: contact potential −1.96 eV and work of separation 3.85 J/m²"], "bonding": "shortest distance across 2.49 Å (W–Co, the film's atom first); contacts within 1.17 times their covalent radii and 0.7 Å of both atoms' shortest: W–Co 24.9 per nm² at 2.49–3.07 Å, W–Sn 29.1 per nm² at 2.78–3.11 Å, Zr–Sn 4.2 per nm² at 2.99 Å", "structure": {"cell_A": [[5.207, 0.0, 0.0], [-2.391, 4.626, 0.0], [0.0, 0.0, 38.4]], "symbols": "Sn Sn Sn Co Co Sn Sn Sn Sn Co Co Sn Sn Sn Sn Co Co Sn Zr W Zr W W W Zr W Zr W W W Zr W Zr W W W", "substrate_atoms": 18, "positions_from_the_learned_potential_A": [[1.99, 1.96, 6.77], [4.62, 0.36, 6.77], [-0.49, 3.47, 8.19], [2.11, 3.47, 9.08], [0.71, 1.16, 9.08], [3.31, 1.16, 9.71], [-1.75, 4.23, 11.22], [0.76, 2.71, 11.22], [3.31, 1.16, 12.69], [0.7, 1.16, 13.43], [2.11, 3.47, 13.43], [-0.5, 3.46, 14.14], [2.06, 1.94, 15.65], [4.57, 0.41, 15.65], [-0.38, 3.66, 17.07], [2.02, 3.46, 17.81], [0.73, 1.07, 17.82], [3.67, 1.77, 18.8], [3.86, 1.91, 31.63], [1.17, 0.37, 31.14], [1.3, 3.47, 30.62], [2.49, 1.16, 29.0], [-1.31, 3.46, 29.0], [-0.12, 1.16, 29.0], [1.28, 3.47, 27.32], [3.81, 1.93, 26.78], [1.13, 0.39, 26.21], [-0.07, 2.71, 24.54], [3.73, 0.4, 24.54], [2.54, 2.71, 24.55], [1.12, 0.39, 22.87], [1.26, 3.49, 22.33], [3.79, 1.95, 21.81], [2.63, 4.27, 20.11], [1.16, 1.97, 20.11], [-0.03, 4.25, 20.03]], "relaxed_positions_A": [[1.99, 1.96, 6.77], [4.62, 0.36, 6.77], [-0.49, 3.47, 8.19], [2.11, 3.47, 9.08], [0.71, 1.16, 9.08], [3.31, 1.16, 9.71], [-1.75, 4.23, 11.22], [0.76, 2.71, 11.22], [3.31, 1.16, 12.69], [0.7, 1.16, 13.43], [2.11, 3.47, 13.43], [-0.5, 3.46, 14.15], [2.05, 1.94, 15.67], [4.58, 0.4, 15.67], [-0.39, 3.65, 17.09], [1.99, 3.42, 17.89], [0.72, 1.04, 17.88], [3.72, 1.81, 18.88], [3.9, 1.93, 31.69], [1.21, 0.39, 31.2], [1.34, 3.49, 30.69], [2.53, 1.18, 29.07], [-1.28, 3.48, 29.06], [-0.08, 1.18, 29.07], [1.32, 3.49, 27.38], [3.84, 1.95, 26.84], [1.16, 0.42, 26.27], [-0.04, 2.73, 24.6], [3.76, 0.42, 24.59], [2.57, 2.73, 24.6], [1.15, 0.42, 22.9], [1.29, 3.51, 22.36], [3.83, 1.97, 21.86], [2.67, 4.29, 20.13], [1.21, 1.97, 20.13], [0.02, 4.28, 20.04]], "largest_force_eV_per_A": 0.026}, "run_times": ["structure search with the learned potential PET-MAD and D3 (36 atoms): 162 s on 16 vCPUs (AMD EPYC).", "r²SCAN+rVV10 relaxation of a slab in our DFT code, 8 runs (18 to 36 atoms): 24 to 102 s each on 16 vCPUs (AMD EPYC, Intel Xeon).", "r²SCAN+rVV10 single point of a slab in our DFT code, 8 runs (18 to 36 atoms): 20 to 110 s each on 16 vCPUs (AMD EPYC, Intel Xeon)."]}